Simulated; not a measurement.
{"formula": "YbCl2", "space_group": "Pbca", "property": "lattice thermal conductivity", "of": {"temperature_K": 600}, "method": {"name": "the phonons' Boltzmann equation with three-phonon, four-phonon and isotope scattering, and wave-like tunnelling between branches, on forces from r²SCAN", "program": "The DFT code, phono3py 4.13 and FourPhonon 1.3, with our own scripts for the force constants", "known_error": "In our tests near 300 K, some in PBEsol, crystals that were too anharmonic for this method or had imaginary modes came out at 0.3 to 4 times the measured value."}, "notes": ["An element's sites are numbered in the order in which the structure lists them.", "Wavevectors q are in the reciprocal axes of the conventional cell.", "The values leave out spin–orbit coupling.", "The remaining notes are on the crystal's structure and ground state.", "r²SCAN binds trivalent Yb too weakly, by about 0.6 eV for each Yb atom beyond its usual error, and divalent YbCl₂ by 0.4, in our tests against measurement.", "r²SCAN puts ytterbium's filled 4f states too high, so the real gap may be much wider than r²SCAN's.", "With spin–orbit coupling a gap in r²SCAN is usually too narrow, so it needn't be nearer the real one than the gap without."], "caution": "Some of these results are doubtful; see the notes after them.", "values": {"conductivity_W_per_m_K": null}, "structure": {"cell": {"a": 6.647, "b": 13.002, "c": 6.896}, "sites": [["Yb", "8c", 0.23, 0.1115, 0.0465], ["Cl", "8c", 0.0028, 0.0303, 0.7357], ["Cl", "8c", 0.1479, 0.706, 0.3858]], "relaxed_in": "r²SCAN", "starting_structure": "a calculated one from the Materials Project"}, "ground_state": {"method": "r²SCAN", "program": "dft", "energy_above_hull_meV_per_atom": 0, "magnetic_order": "none"}, "notes_on_the_results": {"notes": ["The conductivity isn't settled, since in displacements as large as thermal motion's at 600 K the cubic forces are 32.8% of the harmonic ones, and we trust force constants of the lattice at rest only up to 30%. The fitted force constants give no imaginary phonon.", "Its phonons' widths are on average 8.9% of their frequencies, where we trust this perturbation theory only up to 8%. The solution itself came to 0.78 W/(m K), as a mean over directions. That and the figures below may be far off, and count as no values. In our tests, crystals that were too anharmonic mostly came out at 0.4 to 0.9 times their measured conductivities, but CuI at 4 times. The force constants were fitted to the forces in 58 randomly displaced supercells, with Born charges found by perturbation theory with r²SCAN.", "By direction, the solution came to 0.89 W/(m K) along a, 0.62 along b and 0.81 along c.", "The heat capacity is 1.65 MJ/(m³ K). In displacements as large as classical thermal motion's, the cubic forces are 33% of the harmonic ones. The strongest bonds set that figure, which says little of a loosely held atom. Over all the modes, most of which carry little heat, the phonons' widths are on average 8.9% of their frequencies. Four-phonon collisions make 13% of the scattering of those that carry the heat.", "Half of the heat is carried by phonons below 30 cm⁻¹, and nine tenths below 83, in a spectrum that reaches 248. Half is carried by free paths of over 9.2 nm, in modes that hold 0.84% of the heat capacity. Half is carried by phonons that are faster than 1.7 km/s, and half by those that live longer than 5.6 ps. These medians follow whichever modes still carry the heat, so more scattering can raise them.", "By frequency, in steps of 20 cm⁻¹ from zero, the shares of the heat are 26, 41, 15, 8, 3, 1, 1 and 1%, with 5% above 160. By branch, counted from the lowest at each wavevector, the first 6 carry 24, 20, 21, 5, 4 and 2%, and the other 66 together 24%.", "These are the 8 modes with the largest shares of the heat on this mesh of 245 wavevectors, each with its number of equivalent wavevectors, its frequency, speed and lifetime, and their joint share: branch 3 at q = (0, 1/5, 0), ×2, 16 cm⁻¹, 2.9 km/s, 35 ps, 4.1%; branch 3 at q = (0, 0, 1/7), ×2, 26 cm⁻¹, 3.6 km/s, 13 ps, 3.6%; branch 1 at q = (1/7, 1/5, 0), ×4, 16 cm⁻¹, 1.8 km/s, 27 ps, 2.8%; branch 3 at q = (1/7, 0, 0), ×2, 24 cm⁻¹, 3.3 km/s, 12 ps, 2.7%; branch 3 at q = (1/7, 1/5, 0), ×4, 28 cm⁻¹, 2.9 km/s, 8.8 ps, 2.5%; branch 2 at q = (1/7, 1/5, 1/7), ×8, 22 cm⁻¹, 1.8 km/s, 11 ps, 2.2%; branch 3 at q = (0, 1/5, 1/7), ×4, 30 cm⁻¹, 3.2 km/s, 6.6 ps, 2.2%; branch 2 at q = (0, 1/5, 1/7), ×4, 15 cm⁻¹, 1.7 km/s, 22 ps, 2.2%. The modes nearest Γ also stand for the longer waves that the mesh misses, so their shares, and those of the lowest frequencies, depend on the mesh.", "It would be 11% higher without four-phonon scattering, the same with one isotope of each element, and the same by relaxation times, which treat every collision as resisting the flow. Tunnelling between modes gives 29% of it, or 0.23 W/(m K), which is left out of the shares of the heat above. Our own correction for the longest sound waves, which phono3py's mesh samples poorly, gives 11% of the conductivity. In grains of 100 nm, whose walls scatter every phonon, it is 0.69 W/(m K), or 88% as much. That includes 0.23 W/(m K) of tunnelling, which was calculated again with the walls' scattering added to the modes' widths. Of the heat in those grains, tunnelling aside, half is carried below 33 cm⁻¹ and nine tenths below 96, and the lowest three branches carry 59%. With tunnelling, the conductivity within such a grain is 0.80 W/(m K) along a, 0.53 along b and 0.72 along c. Tunnelling isn't calculated again for the mean values without four-phonon scattering and with one isotope of each element, but is held at 0.23 W/(m K).", "By the fitted force constants, the lowest optical mode at Γ is 36 cm⁻¹, moving the atoms mostly along a, with 78% of its kinetic energy on Yb and 22% on Cl (17% on Cl1); and the lowest mode of the waves that double the cell, at q = (0, 1/2, 0), is 21 cm⁻¹, moving the atoms mostly along a, with 72% of its kinetic energy on Yb and 28% on Cl (14% on Cl2 and 14% on Cl1). Under 40 cm⁻¹ the fit can be off by tens of cm⁻¹, and can hide a weak instability. A mode can be low because its atoms are heavy, so these shares needn't show which atom is held most loosely.", "At 600 K its phonons are strongly damped. Heat then also shifts their frequencies, which is left out, and can change the value by a third or more.", "A separate calculation of its harmonic spectrum, by frozen waves, found no imaginary mode at its own wavevectors.", "The remaining notes are on the crystal's structure and ground state.", "The ground state's band edges weren't searched for again with spin–orbit coupling, so its gap with that may be too wide."]}, "run_times": {"this_property": ["Drawing of randomly displaced supercells: 3 s on 4 vCPUs (AMD EPYC).", "r²SCAN single point, 62 runs: from 20 s (120 atoms, 2 k-points) to 1.9 min (120 atoms, 2×2×2 k-mesh) on 16 vCPUs, summing to 53 min.", "r²SCAN DFPT permittivity and Born charges with their ground state (24 atoms, 48 k-points, 192-point k-mesh for the field's response in a reduced basis): 3.0 min on one H100 GPU.", "phono3py and FourPhonon, phonon Boltzmann transport with three-phonon scattering and randomly sampled four-phonon processes, after a fit of force constants to given forces (24 atoms, 245 three-phonon q-points): 5.5 min on 16 vCPUs (AMD EPYC).", "Together these used 16 vCPU-hours and 3.0 min of an H100."]}}